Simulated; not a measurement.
{"formula": "Na2Zn2S3", "space_group": "C2/c", "property": "orbital make-up of the electronic states", "method": {"name": "r²SCAN, with Löwdin's projections of the states", "program": "our DFT code", "known_error": "In our tests on 61 crystals, our DFT code and VASP agreed within 0.05 eV on a centre and 1 point on a share nine times in ten, but another choice of orbitals often changes a share by 10 to 60% of itself, and typically moves a centre by 0.1 eV, or by 0.3 for an early metal's d and 0.7 for a metal's p."}, "notes": ["Our DFT code projects the states on free atoms' orbitals, made orthogonal by Löwdin's method, and our own script averages over energy, so counts and shares are approximate.", "A shell's centre is the mean energy of the middle 80% of its filled states, over all its element's atoms, and its marks are the means around their 10% and 90% points. Its count includes its share of the bonds, so a formally empty shell has one too.", "In our tests against measurement (in arXiv:1505.05245 and arXiv:2007.11150), r²SCAN put the d states of Zn and Cd 1.6 to 3.2 eV too high.", "Energies are from the valence-band top, and states are counted down to −17 eV. A shell may have gaps between its marks, so its centre is a mean and needn't be a level. Weight in a distant band can pull a mark far out, and the centre too.", "The shares of the highest filled and the lowest empty state are means over any states that are degenerate with them. Those within 0.3 eV can differ, since a flatter band nearby can outweigh that state.", "The remaining notes are on the crystal's structure and ground state.", "The gap in r²SCAN is typically 20 to 30% too narrow, by our tests."], "caution": "Some of these results are doubtful; see the notes after them.", "values": {"filled_shells": {"Zn 3d": {"electrons_per_atom": 10.0, "centre_eV": -6.08, "lower_mark_eV": -6.3, "upper_mark_eV": -5.4}, "S 3p": {"electrons_per_atom": 5.3, "centre_eV": -1.99, "lower_mark_eV": -4.8, "upper_mark_eV": -0.6}}, "shares_within_0.3_eV_of_the_valence_band_top_percent": {"S 3p": 93, "Zn 3d": 6, "the rest": 2}, "shares_within_0.3_eV_of_the_conduction_band_bottom_percent": {"S 3p": 8, "the rest": 92}, "shares_of_the_highest_filled_state_percent": {"S 3p": 93, "Zn 3d": 6, "the rest": 1}, "shares_of_the_lowest_empty_state_percent": {"S 3p": 3, "the rest": 97}}, "structure": {"cell": {"a": 14.629, "b": 13.044, "c": 6.667, "beta": 116.55}, "sites": [["Na", "4e", 0, 0.0702, 0.25], ["Na", "4e", 0, 0.7821, 0.25], ["Na", "8f", 0.1026, 0.4142, 0.6302], ["Zn", "8f", 0.1836, 0.2331, 0.2599], ["Zn", "8f", 0.2142, 0.0764, 0.7986], ["S", "8f", 0.1137, 0.3814, 0.0588], ["S", "8f", 0.138, 0.2161, 0.5556], ["S", "8f", 0.1525, 0.0743, 0.0728]], "relaxed_in": "r²SCAN", "starting_structure": "a calculated one from the Alexandria database"}, "ground_state": {"method": "r²SCAN", "program": "our DFT code", "energy_above_hull_meV_per_atom": 2, "magnetic_order": "none"}, "notes_on_the_results": {"notes": ["The rest of the states lies in shells that aren't named, such as most elements' outer s, or in no orbital, as between the atoms. At the conduction-band bottom it is so large that the named shells are a poor description. Most metals' empty p shells aren't projected on, so their neighbours' counts and shares take in part of that weight.", "The remaining notes are on the crystal's structure and ground state.", "Learned potentials relaxed some other structures of this formula and put them higher, and DFT didn't calculate them, so one may still be lower."]}, "run_times": {"this_property": ["Our DFT code, r²SCAN single point with density of states (28 atoms, 45 k-points, 360-point k-mesh for the density of states): 2.0 min on 16 vCPUs (Intel Xeon)."]}}